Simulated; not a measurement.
{"formula": "Sc2RuGa3", "space_group": "P6_3/mmc", "property": "plasma frequency and Fermi velocity", "method": {"name": "r²SCAN", "program": "The DFT code and BoltzTraP2 26.3.1", "known_error": "In our tests on 28 metals, its plasma frequencies missed the measured ones by 13% in the median and were mostly too high, most of all in the magnets Fe and FeSn, at 1.7 and 2.6 times the measured."}, "notes": ["BoltzTraP2 interpolated the bands from 105 irreducible k-points. The sums over the Fermi surface are at 300 K, without spin–orbit coupling. The plasma frequency is Drude's, unscreened. All electrons are taken to have one mean free path λ, which isn't calculated. Correlations that make electrons heavier are left out.", "These are the figures of the magnetic order that is given, and can change much with that order."], "caution": "The crystal's structure or ground state is in some doubt; see the notes after the results.", "values": {"plasma_frequency_eV": 2.27, "rms_fermi_velocity_1e5_m_per_s": 2.3, "resistivity_times_mean_free_path_1e-16_ohm_m2": 25.0, "lowest_plasma_frequency_eV": 2.17, "highest_plasma_frequency_eV": 2.32, "resistivity_times_mean_free_path_along_best_axis_1e-16_ohm_m2": 23.3, "resistivity_times_mean_free_path_along_worst_axis_1e-16_ohm_m2": 29.3, "spin_polarisation_of_current_percent": -14}, "structure": {"cell": {"a": 5.226, "c": 8.439}, "sites": [["Sc", "4f", "1/3", "2/3", 0.0529], ["Ru", "2a", 0, 0, 0], ["Ga", "6h", 0.8328, 0.6656, 0.25]], "relaxed_in": "r²SCAN", "starting_structure": "a calculated one from the Alexandria database"}, "ground_state": {"method": "r²SCAN", "program": "dft", "energy_above_hull_meV_per_atom": 0, "magnetic_order": "ferromagnetic", "kind_of_order_is_decided_in_this_method": false}, "notes_on_the_results": {"notes": ["The plasma frequency is 2.32 eV in the ab plane and 2.17 along c, with a root mean square of 2.27.", "The resistivity times λ is 23.3 × 10⁻¹⁶ Ω m² in the ab plane and 29.3 along c, with a harmonic mean of 25.0.", "The mean plasma frequency is 1.49 eV for the majority spin and 1.71 eV for the minority spin, which add in squares. In these sums the two spins have 0.39 and 0.23 states per eV and atom, with root-mean-square velocities of 1.90 and 2.85 × 10⁵ m/s. With one relaxation time, the current's spin polarisation is 14%, in favour of the minority spin.", "The remaining notes are on the crystal's structure and ground state.", "The magnetic order is undecided, since the lowest states are too close to rank with confidence. DFT often gives a metal weak moments that the real one lacks, so this one's may not be real."]}, "run_times": {"this_property": ["r²SCAN single point with band energies, 3 runs (12 atoms, 600 k-points, spin-polarised): from 22 s (bands at 48 k-points) to 53 s (bands at 320 k-points) on 16 vCPUs (AMD EPYC), summing to 1.7 min.", "BoltzTraP2, band interpolation and Boltzmann transport, 2 runs (12 atoms, 10 bands): 4 s (48 irreducible k-points) and 4 s (105 irreducible k-points) on 4 vCPUs (AMD EPYC).", "Together these used 28 vCPU-minutes."]}}